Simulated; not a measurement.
{"formula": "RbMg2Cl5", "space_group": "Cmcm", "property": "relaxed structure and formation energy", "method": {"name": "r²SCAN+rVV10", "program": "dft"}, "notes": ["A learned potential took the relaxation's first steps, and DFT finished it. No distortion of lower symmetry was looked for, except any that an order of spins or orbitals brings, so the crystal may be unstable against one.", "The hull is built from a list of measured and predicted phases of these elements, in the same method. Most of those were relaxed by a learned potential and then loosely by DFT, which in a few left the potential's cell as it was.", "A label such as Cl1 counts that element's sites, in the structure's order.", "The formation energy is relative to bcc Rb, hcp Mg and Cl₂ molecules.", "Our list of phases has no other structure of this formula, so none was compared.", "The gap of a halide in r²SCAN+rVV10 is typically 25 to 35% too narrow, by our tests."], "structure": {"cell": {"a": 5.23, "b": 11.606, "c": 12.666}, "sites": [["Rb", "4c", 0, 0.0055, 0.25], ["Mg", "8f", 0, 0.3543, 0.0567], ["Cl", "4c", 0, 0.2904, 0.25], ["Cl", "8f", 0, 0.1633, 0.5345], ["Cl", "8f", 0, 0.4468, 0.6173]], "relaxed_in": "r²SCAN+rVV10", "before_relaxation": {"source": "a calculated one from the Alexandria database", "space_group": "Cmcm", "cell": {"a": 5.334, "b": 11.984, "c": 12.852}, "sites": [["Rb", "4c", 0, 0.0145, 0.25], ["Mg", "8f", 0, 0.3548, 0.0555], ["Cl", "4c", 0, 0.2954, 0.25], ["Cl", "8f", 0, 0.1684, 0.5342], ["Cl", "8f", 0, 0.4505, 0.6157]]}}, "values": {"formation_energy_eV_per_atom": -2.226, "energy_above_hull_meV_per_atom": 52, "cohesive_energy_eV_per_atom": 3.6, "band_gap_eV": 5.48, "gap_is_direct": false, "least_direct_gap_eV": 5.51, "density_g_per_cm3": 2.69, "volume_Å3_per_atom": 24.03, "magnetic_order": "none", "dimensions_of_bonding": 3, "is_polar": false, "nearest_neighbours_Å": {"Mg–Cl": 2.43, "Rb–Cl": 3.16}, "neighbours": {"Rb": "9 Cl at 3.16 to 3.61 Å [2 more Cl at 4.04 Å]", "Mg": "6 Cl at 2.43 to 2.64 Å [MgCl₆ octahedron, angles 82 to 101°]", "Cl1": "2 Mg at 2.56 Å (146° apart) and 3 Rb (1 at 3.31 and 2 at 3.61 Å)", "Cl2": "3 Mg (1 at 2.50 and 2 at 2.64 Å) and 1 Rb at 3.36 Å", "Cl3": "2 Mg at 2.43 and 2.45 Å (98° apart) and 2 Rb at 3.16 Å"}, "shortest_distances_of_other_pairs_Å": {"Mg–Mg": 3.68, "Rb–Mg": 3.99}, "lowest_mixture_of_other_formulas": [{"formula": "RbMgCl3", "space_group": "P6_3/mmc", "share_of_atoms": 0.625, "formation_energy_eV_per_atom": -2.307, "structure_is_from": "the Materials Project"}, {"formula": "MgCl2", "space_group": "R-3m", "share_of_atoms": 0.375, "formation_energy_eV_per_atom": -2.229, "structure_is_from": "the Materials Project"}], "energy_above_that_mixture_meV_per_atom": 52}, "notes_on_the_results": {"notes": ["Through its 6 Cl, Mg shares edges with 3 Mg, and corners with 3 Mg (Mg–Cl–Mg 146 to 165°). That count leaves out Rb.", "No moments survive from a start with parallel spins.", "The band gap is indirect, from the zone-boundary point k = (0, 1, 0) to Γ. The least direct gap lies at Γ. Here k is in the reciprocal axes of the conventional cell."], "on_the_method": {"known_error": "On compounds with a large volume per atom in our tests, it missed measured formation enthalpies by 0.06 eV per atom and volumes by 1.7% on average. Its competing phases and elements may have used any of our builds. Put on one zero, their energies agreed within 0.13 meV per atom in nine of ten, but about one magnetic run in fifty ended in another state."}}, "run_times": {"relaxation_and_ground_state": ["The learned potential PET-MAD, first guess at the structure, which DFT may not use (16 atoms): 15 s on 4 vCPUs (AMD EPYC).", "r²SCAN+rVV10 single point (16 atoms, 24 k-points, spin-polarised): 23 s on 4 vCPUs (Intel Xeon).", "r²SCAN+rVV10 single point (16 atoms, 147 k-points): 10 s on 16 vCPUs (Intel Xeon).", "r²SCAN+rVV10 relaxation (16 atoms, 24 k-points, 5 steps): 8 s on 16 vCPUs (Intel Xeon).", "r²SCAN+rVV10 single point with band energies (16 atoms, 24 k-points, bands at 36 k-points): 5 s on 16 vCPUs (Intel Xeon).", "r²SCAN+rVV10 single point with band energies (16 atoms, 24 k-points, bands at 8 k-points): 18 s on 4 vCPUs (Intel Xeon).", "Together these used 9.9 vCPU-minutes."]}}